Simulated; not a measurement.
{"material": "amorphous Si₅₇N₂₈H₁₅ at 2.643 g/cm³", "family": "covalent amorphous films", "design": {"base": "Si", "second": "H", "second_percent": 15, "third": "N", "third_percent": 28, "fourth": null, "fourth_percent": 0, "packing": 104}, "nominal_atomic_percent": {"H": 15.0, "N": 28.0, "Si": 57.0}, "method": "Learned potentials (NEPs) cooled 6 melts of about 112 atoms (starting temperature 3000 to 3500 K) at 6.8 to 120 K/ps, at the design's density. Of several coolings of each, the amorphous one of lowest energy was annealed by the learned potential PET-MAD. The amorphous ones were 6 from NEP89. r²SCAN+rVV10 then relaxed each glass's atoms at 0 K. Springs hindered gas molecules from forming while it was hot, and where there is Si they also hinder any O from bonding to C or H. The density is an input. So fast a quench leaves far more dangling bonds than a real film has, and the composition may really crystallise or unmix. VASP then calculated the cells in r²SCAN+rVV10 at one k-point, without spin. A cell counts as relaxed if no force is over 0.15 eV/Å. A learned potential proposes how the ions follow a strain or a field, and directions in which it slides are pinned. That can leave one cell's modulus a fifth too high. The moduli are Voigt's averages, an upper bound. Neighbours are counted within 0.4 Å of the sum of their covalent radii but not across four-membered rings, and their means are over the atoms other than hydrogen. The mean bond length averages each kind of bond's median, and leaves out bonds to hydrogen. The formation energy is from the elements' crystals and molecules, whose runs had their own cutoff and k-meshes, with no correction. The electrons' responses are plain r²SCAN's. The spectrum is of independent electrons on a finer mesh, with the empty bands raised by HSE06's shift. The index is at 633 nm, from ε∞ in a finite field, with that spectrum's dispersion. A defect's absorption can pull a cell's index below √ε∞.", "check_against_measurements": {"summary": "Against measurements on deposited films, at their measured densities, this method's mean error, and its root-mean-square error in a change, were: Young's modulus 15% high and 31% (9 cases, and 4 with no value); index 31% high and 76% (10 cases, and 7 with no value); dielectric constant κ 4% low and 23% (13 cases, and 1 with no value). Over amorphous materials of all sorts, they were 1% high and 2% for 50 bond lengths, and 1% high and 13% for 53 coordination numbers. The index did no better than predicting no change. No formation energy or thermal conductivity was compared.", "properties": {"Young's modulus": {"bar": "missed, with an error in a change of 31%, against a bar of 22% and 143% for predicting no change", "least_change_taken_as_resolved": "37%"}, "dielectric constant κ": {"bar": "missed, with an error in a change of 23%, against a bar of 15% and 40% for predicting no change", "least_change_taken_as_resolved": "27%"}, "mean bond length": {"bar": "missed, with an error in a change of 2.7% among films, against a bar of 2% and 22% for predicting no change", "least_change_taken_as_resolved": "4%"}, "mean coordination number": {"bar": "missed, with an error in a change of 13% (15% among films), against a bar of 10% and 69% for predicting no change", "least_change_taken_as_resolved": "17%"}}, "failed": {"refractive index": "an error in a change of 76%, against a bar of 3.5% and 18% for predicting no change"}}, "density_g_per_cm3": {"mean": 2.643, "standard_error": 0.0, "cells": 6}, "youngs_modulus_gpa": {"mean": 159.406, "standard_error": 3.182, "cells": 6}, "refractive_index": {"mean": 3.259, "standard_error": 0.113, "cells": 2}, "static_dielectric_constant": {"mean": 12.83, "standard_error": 0.532, "cells": 2}, "mean_coordination": {"mean": 3.682, "standard_error": 0.014, "cells": 6}, "mean_bond_length_angstrom": {"mean": 2.003, "standard_error": 0.003, "cells": 6}, "formation_energy_ev_per_atom": {"mean": -0.369, "standard_error": 0.003, "cells": 6}, "pressure_gpa": {"mean": 3.89, "standard_error": 0.776, "cells": 6}, "reuss_lower_bound_on_youngs_modulus_gpa": 155.445, "neighbours": {"H": {"N": {"number": 0.05, "median_distance_angstrom": 1.022}, "Si": {"number": 0.99, "median_distance_angstrom": 1.484}}, "N": {"H": {"number": 0.027, "median_distance_angstrom": 1.022}, "Si": {"number": 2.979, "median_distance_angstrom": 1.739}}, "Si": {"H": {"number": 0.262, "median_distance_angstrom": 1.484}, "N": {"number": 1.458, "median_distance_angstrom": 1.739}, "Si": {"number": 2.293, "median_distance_angstrom": 2.338}}}, "notes_on_the_results": {"remarks": ["Cell 1 gave no response to a field. Its gap in r²SCAN is under 0.25 eV, which is too narrow for a finite field.", "Cell 2 gave no response to a field. Its ε∞ was very uneven or far too large, as a level in the gap can make it, and is left out.", "HSE06's highest filled and lowest empty levels at Γ, which may be a defect's, lie 0.49, 0.67, 1.04, 1.09 eV apart in the cells. It puts the six levels on each side of the gap 0.44 eV further apart, on average, than r²SCAN does.", "The cells' own indices are 3.144, 3.371.", "These cells' mean spectrum absorbs at the index's wavelength (α is about 100,000 cm⁻¹), so that figure is the real part."]}, "run_times": ["melt and quenches on learned NEPs in LAMMPS, and an anneal on PET-MAD-S 1.6, 6 runs (111 to 112 atoms): 3,337 to 4,588 s each on 4 vCPUs (AMD EPYC, Intel Xeon).", "r²SCAN+rVV10 relaxation in VASP, 6 runs (111 to 112 atoms): 277 to 722 s each on 16 vCPUs (AMD EPYC).", "r²SCAN response to a field in VASP, with no result: 66 s on 16 vCPUs (AMD EPYC).", "r²SCAN+rVV10 elastic constants in VASP, 6 runs (111 to 112 atoms): 583 to 1,576 s each on 16 vCPUs (AMD EPYC, Intel Xeon).", "HSE06 levels in VASP, 4 runs (111 to 112 atoms): 97 to 166 s each on 16 vCPUs (AMD EPYC, Intel Xeon).", "r²SCAN optical spectrum in VASP, 4 runs (111 to 112 atoms): 312 to 821 s each on 16 vCPUs (AMD EPYC, Intel Xeon).", "r²SCAN response to a field in VASP, 3 runs (111 to 112 atoms): 855 to 1,987 s each on 16 vCPUs (AMD EPYC, Intel Xeon).", "r²SCAN+rVV10 force constants in VASP, 3 runs (111 to 112 atoms): 536 to 571 s each on 16 vCPUs (AMD EPYC, Intel Xeon)."]}